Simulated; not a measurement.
{"formula": "Sr2RhPt", "space_group": "Amm2", "property": "plasma frequency and Fermi velocity", "method": {"name": "r²SCAN", "program": "The DFT code and BoltzTraP2 26.3.1", "known_error": "In our tests on 28 metals, its plasma frequencies missed the measured ones by 13% in the median and were mostly too high, most of all in the magnets Fe and FeSn, at 1.7 and 2.6 times the measured."}, "notes": ["BoltzTraP2 interpolated the bands from 754 irreducible k-points. The sums over the Fermi surface are at 300 K, without spin–orbit coupling. The plasma frequency is Drude's, unscreened. All electrons are taken to have one mean free path λ, which isn't calculated. Correlations that make electrons heavier are left out."], "structure": {"cell": {"a": 4.624, "b": 4.6, "c": 10.434}, "sites": [["Sr", "2a", 0, 0, 0], ["Sr", "2b", 0.5, 0, 0.2874], ["Rh", "2a", 0, 0, 0.6853], ["Pt", "2b", 0.5, 0, 0.594]], "relaxed_in": "r²SCAN", "starting_structure": "a calculated one from the Alexandria database"}, "values": {"plasma_frequency_eV": 3.17, "rms_fermi_velocity_1e5_m_per_s": 4.42, "resistivity_times_mean_free_path_1e-16_ohm_m2": 23.2, "lowest_plasma_frequency_eV": 2.23, "highest_plasma_frequency_eV": 4.08, "resistivity_times_mean_free_path_along_best_axis_1e-16_ohm_m2": 13.0, "resistivity_times_mean_free_path_along_worst_axis_1e-16_ohm_m2": 53.2}, "ground_state": {"method": "r²SCAN", "program": "dft", "energy_above_hull_meV_per_atom": 76, "magnetic_order": "none"}, "notes_on_the_results": {"notes": ["The plasma frequency is 4.08 eV along a, 2.90 along c and 2.23 along b, with a root mean square of 3.17. On their own k-mesh, these sums have 0.54 states per eV and atom at the Fermi level.", "The resistivity times λ is 13.0 × 10⁻¹⁶ Ω m² along a, 30.1 along c and 53.2 along b, with a harmonic mean of 23.2."]}, "run_times": {"this_property": ["r²SCAN single point with band energies, 4 runs (4 atoms, 420 k-points): from 16 s (bands at 117 k-points) to 31 s (bands at 320 k-points) on 4 vCPUs (AMD EPYC), summing to 94 s.", "r²SCAN single point with band energies (4 atoms, 420 k-points, bands at 754 k-points): 10 s on 16 vCPUs (AMD EPYC).", "BoltzTraP2, band interpolation and Boltzmann transport, 3 runs (4 atoms, 3 bands): from 4 s (117 irreducible k-points) to 5 s (754 irreducible k-points) on 4 vCPUs (AMD EPYC), summing to 13 s.", "Together these used 9.8 vCPU-minutes."]}}